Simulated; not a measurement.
{"fragment": "Ta(HCl)(NH)", "formula": "TaH2NCl", "face": "ε-TaN(10-11)", "about": "Part of a network of reactions for the thermal atomic layer deposition of TaN on itself. The slab was cut from the crystal at rev-vdW-DF2's lattice (a = 5.210, c = 2.913 Å), and is 9.2 Å thick, with its lowest 58% of atoms held and N outermost. In rev-vdW-DF2 it had the lowest surface energy of 12 endings with the film's own formula, of 4 low-index faces that aren't polar, each in its smallest cell. In rev-vdW-DF2's tests of this slab with Cl, CO and an adatom, a finer k-mesh than the energies' moved an energy of adsorption by up to 0.02 eV (0.7%), a wider cell (where the site was the same) by 0.006 eV (0.3%), and more held layers by 0.03 eV (1.1%), where the percentages are of those energies' mean size. Vibrations are taken on a rigid slab, so by the reduced mass the stretch of a bond to one of its N, other than H's, can be a quarter or more too low. The film is taken to be this form of the crystal, though it may grow in another, or be amorphous.", "method": "Plane-wave PAW DFT. rev-vdW-DF2 made the structures and vibrations, from starts that learned potentials proposed, and r²SCAN+rVV10, optB88-vdW and RPBE are single points on those structures. optB88-vdW is close kin to rev-vdW-DF2, so their agreement shows little, and RPBE has no dispersion, so it binds large fragments too weakly. A star marks what is adsorbed. Each fragment is alone in its cell on a clean face, where a film that grows is crowded and rough. Energies are electronic, with no zero-point energy unless they say so. The slab is Ta48N48, with its lowest 56 atoms held, in a cell of 1.12 nm² by 25 Å, with a dipole correction. Its k-mesh is 2×2 shifted for structures and 3×3 shifted for energies, which are extrapolated from a Gaussian smearing of 0.2 eV. Each energy had a search for lower electronic states. rev-vdW-DF2's also tested for a magnet, and the other methods have spin only where it found one. Free molecules and solids were relaxed in rev-vdW-DF2 too, in cells and meshes of their own, and each method has one cutoff for them and the slab. Atoms count as bonded within 1.22 times the sum of their covalent radii plus 0.1 Å, and hollows of different stacking aren't told apart. Wavenumbers are with the slab held still, so by the reduced mass the stretch of a bond to one of its atoms is too low, by up to about half where that atom is much the lighter.", "search": "The learned potential PET-MAD relaxed 112 starts, which were made by docking it at random sites. It then tried 64 changes to the lowest. Another learned potential relaxed 144 more starts. DFT relaxed 4 of the proposed structures.", "known_errors": ["Against 9 binding energies of H, O and small molecules on Ru, Rh and Ir, derived from measurements, the mean absolute error was 0.33 eV (29% of the mean size) in rev-vdW-DF2, 0.49 (43%) in r²SCAN+rVV10, 0.33 (29%) in optB88-vdW and 0.29 (25%) in RPBE. In rev-vdW-DF2, all of them were too strong. RPBE's error is mostly that of NH₃ and two alkanes, which it binds too weakly or not at all. In rev-vdW-DF2, 7 differences between them of over 0.2 eV (0.61 on average) were 25% off, and 100% had the right sign. So rev-vdW-DF2 missed our pass mark (0.2 eV and 25%, with differences under 50% off and 85% right in sign). Trends between faces are barely tested. No measured case had a halogen, a precursor or a large ligand, or was on Mo or a compound.", "In all 26 whole reactions that were checked against tabulated enthalpies (of metal halides, carbonyls and RuO₄), all four methods put the way from the gaseous precursor to the film too far uphill, by a mean 1.6 to 1.9 eV a molecule (47% to 57% of the mean size). Their spread doesn't show this error, and how it's shared among the steps is unknown.", "A random 75 early fragments were searched again, about three times as hard and from another seed. In rev-vdW-DF2 that found a state over 0.1 eV lower (3% of a mean formation energy) in 6 of them, by at most 0.8 eV. The larger ones among them had had about 50 to 65 starts on PET-MAD, where later ones have 112."], "first_starts_that_became_something_else_on_PET-MAD": {"Ta(NH)Cl* + H*": 68, "TaH(NH)Cl*": 18, "Ta(NH2)Cl*": 17, "Ta(NH)* + Cl* + H*": 1}, "formation_energy_eV": {"reaction": "Ta(solid) + HCl(g) + NH3(g) → Ta(HCl)(NH)* + H2(g)", "rev-vdW-DF2": -0.86, "r²SCAN+rVV10": -0.91, "optB88-vdW": -0.99, "RPBE": 0.05, "range": "1.04 eV, 148% of their mean size (0.13 eV without RPBE)", "signs": "differ, but only by RPBE's"}, "in_rev-vdW-DF2": {"bonded": "Ta to 2 N and 4 Ta; N to 1 Ta", "bonds_to_the_slab_Å": {"Ta1–N(s)": [2.03, 2.08], "Ta1–Ta(s)": [2.85, 2.9, 2.97, 3.49], "N4–Ta(s)": [2.13]}, "own_bonds_Å": {"Ta1–Cl2": 2.69, "Cl2–H3": 1.34, "Ta1–N4": 1.94, "N4–H5": 1.02}, "bader_charge_e": 0.46, "bader_charges_e": {"Ta1": 1.53, "Cl2": -0.34, "H3": 0.29, "N4": -1.4, "H5": 0.39}, "work_function_eV": {"clean": 4.28, "with_it": 3.87}, "d_band_centre_of_the_bonded_atoms_when_clean_eV": 0.95, "largest_move_of_a_slab_atom_Å": 0.14, "wavenumbers_cm-1": "31 64 79 123 148 158 171 347 369 442 531 607 702 2132 3455", "structure_Å": "Ta1 0.00 0.00 1.00; Cl2 -0.45 -1.79 2.96; H3 -1.14 -2.56 2.10; N4 1.77 0.53 1.57; H5 2.56 0.58 2.22; Ta(s) -1.76 0.36 -1.27; Ta(s) 0.23 -2.29 -0.88; Ta(s) 0.21 2.95 -0.86; N(s) 0.33 0.90 -0.84; Ta(s) 2.44 0.30 -0.43; N(s) -1.33 -1.24 0.10"}, "doubts": ["Some of these results are doubtful; see the notes after them."], "notes_on_the_results": {"doubts": ["In DFT 3 of its 4 starts didn't stay whole, and the lowest of those became Ta(NH)Cl* + H*, so this minimum may be a high and short-lived one, whose energy is no guide to how strongly the face binds it."]}, "run_times": ["a search for a fragment's poses with the learned potential PET-MAD (101 atoms): 1,310 s on 16 vCPUs (Intel Xeon).", "relaxations with a learned potential, and not DFT (101 atoms): 35 s on one shared H100.", "rev-vdW-DF2 relaxation of a slab, 5 runs (96 to 101 atoms): 72 to 852 s each on 16 vCPUs (AMD EPYC, Intel Xeon).", "rev-vdW-DF2 single point on a slab, with a search for lower electronic states, 3 runs (96 to 101 atoms): 51 to 1,181 s each on 16 vCPUs (Intel Xeon).", "r²SCAN+rVV10 single point on a slab, with a search for lower electronic states, 2 runs (96 to 101 atoms): 356 to 514 s each on 16 vCPUs (AMD EPYC, Intel Xeon).", "optB88-vdW single point on a slab, with a search for lower electronic states, 2 runs (96 to 101 atoms): 78 to 131 s each on 16 vCPUs (AMD EPYC, Intel Xeon).", "RPBE single point on a slab, with a search for lower electronic states, 2 runs (96 to 101 atoms): 75 to 153 s each on 16 vCPUs (AMD EPYC, Intel Xeon).", "rev-vdW-DF2 force constants of an adsorbate by finite differences in the DFT code (101 atoms): 4,034 s on 16 vCPUs (Intel Xeon)."]}